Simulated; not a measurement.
{"subject": "Diffusion of one H adatom on monolayer MoS₂", "series": ["Adatoms on monolayer MoS₂, in which the adatom changes", "H adatoms on free-standing monolayers, in which the monolayer changes"], "substrate": "The cell has Mo₁₆S₃₂ and one adatom, in 12.69 × 12.69 Å at 60°, and is 18.6 Å high. The sheet is free-standing, with no atom held, and its unstrained r²SCAN+rVV10 lattice constant is 3.172 Å. The clean slab was relaxed in each semilocal method, also from one random shake, which found nothing lower by over 0.02 eV.", "method": {"r²SCAN+rVV10": "Plane-wave PAW in the DFT code, with a cutoff of 510 eV (the middle of a smooth one), 2 × 2 k-points centred on Γ, Gaussian smearing of 0.01 eV extrapolated to zero, and a dipole correction. Spin is collinear, with a free moment. Each site and saddle is converged to 0.03 eV/Å on DFT's own forces, and each saddle's DFT curvature along its path is negative or nearly zero, unless a doubt says otherwise. Forces had an SCF tolerance of 1e-6 eV an atom, which is looser than the default. Each energy had the default, and the program's search for lower electronic states.", "rev-vdW-DF2": "Converged in the same way at its own lattice constant (-0.1%), with a cutoff of 510 eV. r²SCAN+rVV10's points didn't give its barriers, so it had a search of its own, from those paths.", "PBEsol": "Converged in the same way at its own lattice constant (-1.0%), with a cutoff of 510 eV. r²SCAN+rVV10's points didn't give its barriers, so it had a search of its own, from those paths.", "HSE06+D3(BJ)": "Single points on r²SCAN+rVV10's structures, at 510 eV, with the search for lower electronic states. D3 has its published weights, under which its coefficients can jump along a path, so the barriers are HSE06's without it. Only each route's highest saddle was repeated.", "search": "The learned potential PET-MAD-S v1.6.0, corrected to this case's 32 r²SCAN+rVV10 points, proposed the structures. From 6 unlike places it found 3 sites and traced 6 paths between sites. Exchange with the surface's atoms isn't covered. Every energy here is DFT's, but which sites a saddle joins, and the stability of each point in other directions, rest on that corrected potential.", "left_out": "The energies have no zero-point or thermal part, and no spin–orbit coupling. The cell is neutral, and the surface has no defects but those named."}, "known_errors": ["Against 87 measured barriers on flat faces, mostly of metals, r²SCAN+rVV10's median error is 26% (0.08 eV), more often too high than too low, which misses our mark of 20%. Between cases that share an adatom or a substrate and differ by over 0.1 eV, it has the right order in 169 of 186 pairs, with a mean error of 47% of the mean difference. The measurements have errors too, and those of different laboratories sometimes differ severalfold. Only 9 of them aren't on metals (Ge(001), Si(001), TiO2(110), graphene), and there the median error is 31% (0.09 eV), or 26% in PBEsol.", "Against 26 measured adsorption energies of metal atoms, nearly all on metals, r²SCAN+rVV10's median error is 26% (0.53 eV; always guessing the measured median gives 15%), and it binds too strongly in 21. That misses our mark of 10%.", "A harder search from other starts, begun on another potential, was made for 10 random cases of this sort. It changed 1 of 8 barriers by over 0.03 eV (+0.03 eV), and 1 more had a value in only one of the searches. Rearranged structures are only met by chance, and it met one over 0.1 eV below the usual search's lowest in none of those cases. In one its lowest site was 0.4 eV (15%) higher.", "In 5 random cases on sheets, a wider cell changed barriers by a mean of 0.01 eV (2% of their mean size) and at most 0.02 eV, and adsorption energies by a mean of 0.03 eV (1% of their mean size) and at most 0.08 eV. In 1 case the larger cell gave no barrier."], "meanings": "An adsorption energy is from the clean slab and the free atom, and is negative where the atom binds. A barrier for hopping is the highest saddle on the lowest route that was found from the adatom's lowest site to a copy of it, less that site's energy. A structure counts as rearranged, and not as a site, if an atom of the slab has left its place, or if the adatom lies over 2 Å below where it would touch the slab from above (by covalent radii).", "doubts": ["Some of these results are doubtful; see the notes after them."], "energies_eV": {"barrier for hopping, in the easiest direction": {"r²SCAN+rVV10": 0.4, "rev-vdW-DF2": 0.322, "PBEsol": 0.225, "HSE06": 0.533}, "adsorption energy": {"r²SCAN+rVV10": -0.756, "rev-vdW-DF2": -0.797, "PBEsol": -0.786, "HSE06+D3(BJ)": -0.755}}, "agreement_between_methods": ["The barrier for hopping spans 0.308 eV among these 4 methods, or 83% of their mean size.", "The adsorption energy spans 0.042 eV among these 4 methods, or 5% of their mean size.", "They agree on the sign of each energy that more than one of them gives."], "rates_per_second": {"about": "At 25, 100, 250 and 400 °C, for crossing one copy of that saddle from the site that its barrier counts from, by transition-state theory with no tunnelling or recrossing. Every method takes r²SCAN+rVV10's prefactors, which treat the adatom alone, on a held slab, as a quantum harmonic oscillator. The prefactors haven't been checked against measurements, and an error of 0.1 eV in a barrier changes a rate 49-fold at 25 °C and 5.6-fold at 400 °C.", "hopping, in the easiest direction": {"prefactor": "4.7e14, 2.3e14, 1.1e14, 7.9e13 (from vibrations of 17.2, 19.3 and 64.0 THz at the site, and 20.6 and 25.5 THz across the saddle)", "r²SCAN+rVV10": "8.1e7, 9.3e8, 1.6e10, 8.0e10", "rev-vdW-DF2": "1.7e9, 1.0e10, 8.9e10, 3.1e11", "PBEsol": "7.3e10, 2.1e11, 7.7e11, 1.6e12", "HSE06": "4.6e5, 1.5e7, 8.3e8, 8.1e9", "fastest_over_slowest": "1.6e5, 1.4e4, 9.3e2, 2.0e2"}}, "routes_in_r²SCAN+rVV10": {"barrier for hopping, in the easiest direction": "Routes of this height span the whole plane. On the corrected potential one of them has 3 moves, of 1.2, 1.2 and 1.2 Å, and advances by (1.6, 2.8) Å."}, "sites_and_saddles_in_r²SCAN+rVV10": {"lowest site": {"place": "0.7 Å from a hexagon's centre", "nearest_neighbours_A": "1 S at 1.39", "height_over_the_clean_slab's_outermost_atom_A": 1.12, "most_displaced_atom_of_the_slab": "S, by 0.21 Å", "adatom's_Bader_charge_e": 0.03, "adatom's_Hirshfeld_moment_muB": 0.08, "cell's_moment_muB": 1.0, "highest_filled_and_lowest_empty_level_at_the_sampled_k_points_from_the_vacuum_eV": {"r²SCAN+rVV10": [-5.24, -4.44], "HSE06+D3(BJ)": [-5.59, -4.19]}, "atoms_around_the_adatom_A": "H 0.00 0.00 0.00; S 0.00 1.02 -0.95; S 1.60 -1.64 -1.11; S -1.60 -1.64 -1.11; Mo 1.59 0.21 -2.63; Mo -1.59 0.21 -2.63; S 3.18 1.15 -1.10; S -3.19 1.15 -1.10; Mo 0.00 -2.53 -2.67; Mo 0.00 3.03 -2.75"}, "saddle of the hop": {"energy_over_the_lowest_site_eV": 0.4, "place": "0.6 Å from a hexagon's centre", "nearest_neighbours_A": "2 S at 1.71, 1 S at 2.61, 1 Mo at 2.72", "height_over_the_clean_slab's_outermost_atom_A": 0.84, "most_displaced_atom_of_the_slab": "S, by 0.11 Å", "adatom's_Bader_charge_e": 0.11, "adatom's_Hirshfeld_moment_muB": 0.14, "cell's_moment_muB": 1.0, "highest_filled_and_lowest_empty_level_at_the_sampled_k_points_from_the_vacuum_eV": {"r²SCAN+rVV10": [-5.16, -4.61], "HSE06+D3(BJ)": [-5.35, -4.37]}, "adatom's_rough_share_of_the_motion_along_the_path": 0.63, "atoms_around_the_adatom_A": "H 0.00 0.00 0.00; S -0.51 1.43 -0.79; S 0.99 -1.16 -0.78; S -2.14 -1.23 -0.84; Mo 1.07 0.62 -2.43; S 2.64 1.53 -0.86; Mo -2.12 0.60 -2.38; Mo -0.54 -2.14 -2.38; S -3.71 1.52 -0.83; S -0.53 -3.97 -0.83; Mo 2.64 -2.14 -2.40; Mo -0.53 3.36 -2.40"}, "other site 1": {"energy_over_the_lowest_site_eV": 0.324, "place": "a bond's middle", "nearest_neighbours_A": "1 S at 1.36", "height_over_the_clean_slab's_outermost_atom_A": 0.51, "most_displaced_atom_of_the_slab": "S, by 0.48 Å", "adatom's_Bader_charge_e": 0.02, "adatom's_Hirshfeld_moment_muB": 0.01, "cell's_moment_muB": 1.0, "highest_filled_and_lowest_empty_level_at_the_sampled_k_points_from_the_vacuum_eV": {"r²SCAN+rVV10": [-5.11, -4.28]}, "atoms_around_the_adatom_A": "H 0.00 0.00 0.00; S 1.17 0.67 -0.17; Mo -0.78 -0.45 -2.17; S -2.32 0.49 -0.55; S -0.74 -2.25 -0.55; Mo 0.87 2.34 -2.00; Mo 2.46 -0.42 -2.00; S -0.75 3.26 -0.49; S 2.45 -2.28 -0.49; S 0.87 0.50 -3.54; Mo -2.31 2.33 -2.07; Mo 0.86 -3.17 -2.07; S 2.48 3.29 -0.49; S 4.09 0.50 -0.49"}}, "in_the_other_searches": {"rev-vdW-DF2": {"lowest site": {"place": "0.7 Å from a hexagon's centre", "nearest_neighbours_A": "1 S at 1.42", "size_of_the_adatom's_moment_muB": 0.09}, "saddle of the easiest hop": {"place": "0.6 Å from a hexagon's centre", "nearest_neighbours_A": "2 S at 1.74, 1 S at 2.59, 1 Mo at 2.77", "size_of_the_adatom's_moment_muB": 0.13}}, "PBEsol": {"lowest site": {"place": "0.7 Å from a hexagon's centre", "nearest_neighbours_A": "1 S at 1.43", "size_of_the_adatom's_moment_muB": 0.1}, "saddle of the easiest hop": {"place": "a bond's middle", "nearest_neighbours_A": "1 S at 1.44", "size_of_the_adatom's_moment_muB": 0.13}}}, "clean_surface": {"band_edges_on_a_Γ_centred_3x3_mesh_from_the_vacuum_eV": {"r²SCAN+rVV10": [-6.16, -4.39], "HSE06+D3(BJ)": [-6.38, -4.23]}, "the_same_at_the_k_points_of_the_adatom's_runs,_which_can_miss_the_edges": {"r²SCAN+rVV10": [-6.16, -4.2], "HSE06+D3(BJ)": [-6.42, -4.01]}}, "free_atom": {"moment_muB": {"r²SCAN+rVV10": 1.0, "rev-vdW-DF2": 1.0, "PBEsol": 1.0, "HSE06+D3(BJ)": 1.0}}, "notes_on_the_results": {"doubts": ["The separate search in PBEsol gave a lower barrier for hopping in the easiest direction. Its saddle isn't quite r²SCAN+rVV10's, so the difference may be a missed path's, and not the functional's."]}, "run_times": ["r²SCAN+rVV10 scan of a sheet's lattice constant in the DFT code (3 atoms): 13 s on 8 vCPUs (AMD EPYC).", "r²SCAN+rVV10 relaxation of a clean slab (48 atoms): 111 s on 16 vCPUs (AMD EPYC).", "search for sites and paths on the learned potential PET-MAD-S v1.6.0 (49 atoms): 69 s on 8 vCPUs (Intel Xeon).", "r²SCAN+rVV10 single points that steer the search in the DFT code, 7 runs (49 atoms): 49 to 154 s each on 16 vCPUs (AMD EPYC, AMD EPYC 9R45, Intel Xeon).", "search for sites and paths on the learned potential PET-MAD-S v1.6.0, corrected to the DFT points so far, 10 runs (49 atoms): 554 to 1,912 s each on 8 vCPUs (AMD EPYC, Intel Xeon).", "r²SCAN+rVV10 points that settle a minimum, and its search for lower states, in the DFT code, 2 runs (49 atoms): 315 to 375 s each on 16 vCPUs (Intel Xeon, Intel Xeon 6975P-C).", "r²SCAN+rVV10 points that settle a saddle, and its search for lower states, in the DFT code, 2 runs (49 atoms): 263 to 485 s each on 16 vCPUs (AMD EPYC, Intel Xeon).", "r²SCAN+rVV10 single point of a clean slab, with the search for lower states, in the DFT code (48 atoms): 118 s on 16 vCPUs (AMD EPYC).", "r²SCAN+rVV10 states of a free atom in the DFT code (1 atoms): 43 s on 8 vCPUs (AMD EPYC).", "r²SCAN+rVV10 single point of a clean slab, for its band edges, in the DFT code (48 atoms): 6 s on one H200.", "r²SCAN+rVV10 single points for the adatom's vibrations in the DFT code, 2 runs (49 atoms): 189 to 381 s each on 16 vCPUs (Intel Xeon).", "rev-vdW-DF2 scan of a sheet's lattice constant in the DFT code (3 atoms): 16 s on 8 vCPUs (AMD EPYC).", "rev-vdW-DF2 relaxation of a clean slab, 2 runs (48 atoms): 12 to 43 s each on 16 vCPUs (AMD EPYC).", "rev-vdW-DF2 single point of a clean slab, with the search for lower states, in the DFT code (48 atoms): 114 s on 16 vCPUs (AMD EPYC 9755).", "rev-vdW-DF2 states of a free atom in the DFT code (1 atoms): 23 s on 8 vCPUs (AMD EPYC).", "rev-vdW-DF2 points that settle a minimum, and its search for lower states, in the DFT code (49 atoms): 341 s on 16 vCPUs (Intel Xeon Platinum 8488C).", "rev-vdW-DF2 points that settle a saddle, and its search for lower states, in the DFT code, 3 runs (49 atoms): 179 to 346 s each on 16 vCPUs (AMD EPYC, Intel Xeon, Intel Xeon 6975P-C).", "rev-vdW-DF2 single points that steer the search in the DFT code, 4 runs (49 atoms): 33 to 84 s each on 16 vCPUs (AMD EPYC 9755, Intel Xeon).", "PBEsol scan of a sheet's lattice constant in the DFT code (3 atoms): 12 s on 8 vCPUs (AMD EPYC).", "PBEsol relaxation of a clean slab, 2 runs (48 atoms): 7 to 41 s each on 16 vCPUs (AMD EPYC).", "PBEsol single point of a clean slab, with the search for lower states, in the DFT code (48 atoms): 85 s on 16 vCPUs (AMD EPYC 9755).", "PBEsol states of a free atom in the DFT code (1 atoms): 8 s on 8 vCPUs (AMD EPYC).", "PBEsol points that settle a minimum, and its search for lower states, in the DFT code, 2 runs (49 atoms): 133 to 416 s each on 16 vCPUs (Intel Xeon).", "PBEsol points that settle a saddle, and its search for lower states, in the DFT code, 3 runs (49 atoms): 184 to 411 s each on 16 vCPUs (AMD EPYC, Intel Xeon).", "PBEsol single points that steer the search in the DFT code, 4 runs (49 atoms): 33 to 96 s each on 16 vCPUs (AMD EPYC, Intel Xeon).", "HSE06+D3(BJ) single point of a clean slab, with the search for lower states, in the DFT code (48 atoms): 1,044 s on 32 vCPUs (AMD EPYC 9755).", "HSE06+D3(BJ) states of a free atom in the DFT code (1 atoms): 17 s on 8 vCPUs (AMD EPYC).", "HSE06+D3(BJ) single point of a clean slab, for its band edges, in the DFT code (48 atoms): 9 s on one H100.", "HSE06+D3(BJ) single points, with the search for lower states, in the DFT code (49 atoms): 2,219 s on 32 vCPUs (AMD EPYC 9755)."]}